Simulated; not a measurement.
{"title": "Selective deposition: binding and first reactions of FC₆H₄NH₂ [4-fluoroaniline] on bare Ru(0001)", "notation": "A star marks what is bound to the surface.", "series": [{"series": "Selective deposition: FC₆H₄NH₂ [4-fluoroaniline] on each surface", "what_changes": "the surface"}, {"series": "Selective deposition: each inhibitor on bare Ru(0001)", "what_changes": "the inhibitor"}], "method": {"slab": "The slab was cut from the bulk crystal, with 4 atomic layers. The lowest 2 are held at the bulk's places. For this record DFT relaxed all but the 32 held atoms of the slab's 64 (Ru₆₄), in a periodic cell of 10.79 by 10.79 Å at 120° (1.01 nm²) that is 27.5 Å high.", "dft": "Plane-wave PAW DFT, with a cutoff of 570 eV (around which the plane waves fade out), a 3×3 mesh of k-points shifted from Γ by 0.5 and 0.5 of a step, Gaussian smearing of 0.2 eV and a dipole correction. Each gas is one molecule in a box, at the same cutoff. Structures were converged on r²SCAN+rVV10's own forces, to 0.03 eV/Å unless a doubt says otherwise, by our optimiser, in which a learned potential only chooses the next point. Each energy is then a single point with a search for lower electronic states, magnetic ones included. The values in optB88-vdW, rev-vdW-DF2 and RPBE are such single points on r²SCAN+rVV10's structures, and not those methods' own minima or saddles. RPBE has no dispersion term, so can put a state that dispersion binds, as it does a large adsorbed molecule, far too high.", "search_for_poses": "Poses of the whole molecule were proposed by the learned potential PET-MAD-S 1.6.0 and another learned potential, from 240 starts and by brief heating. DFT relaxed 6 of the lowest. The bound state is the lowest that stayed whole, of those and of the reactions' own starts, and a lower one may exist.", "search_for_reactions": "The sorts of reaction were chosen by rule, from the molecule's groups and the face's sites. Each was searched with the potential PET-MAD (PET-MAD-S 1.6, learned from r²SCAN without spin), with D3(BJ) added, from many docked starts at a few sites of each kind and from the lowest poses, by climbing from half-made bonds and by driving them. DFT followed the likeliest paths of the likeliest sorts, going by their tops and by how firmly their products are held. A product is its own path's, and a lower one may lie at another site. A saddle has a negative curvature in DFT, and was followed down on both sides. No barrier was searched for between the gas, the bound state and a path's own start. A lower path, or another reaction altogether, may exist.", "warnings": "The optimiser's points go through the program's interface for dynamics, which can warn of a trajectory's energy whenever the search jumps to an unrelated structure. A real change of electronic state at a given structure shows against its single point, and is then listed as a doubt.", "states": "All of these are r²SCAN+rVV10's, unless a key names another method. An atom's number is its place in the cell, and a bonded neighbour is any atom within about 1.3 times the sum of the covalent radii, which at a saddle can be a mere contact. Energies count from the surface before the step, with any arriving gas far away. An imaginary wavenumber is from DFT's curvature along a direction that the optimiser's model gave, so its size is a lower limit. Where a molecule has no bound empty level, its LUMO is a state of its box. A d band's centre is taken from 10 eV below the Fermi level to 5 eV above. The dipole is the whole cell's, and is positive where its positive end is on top. Lists of vibrations hold the other atoms still, and so can give a smaller imaginary one. Positions are those of the molecule and the atoms that hold it, with the vacuum along +z."}, "known_errors": ["This method's transition states missed our check against measurements: r²SCAN+rVV10 put 18 of 19, mostly of small molecules on silicon and metals, lower against the gas than experiments do, and was off by 0.38 eV on average (76% of their mean size, or 3.7 decades in a rate at 250 °C), and rev-vdW-DF2 by 0.30 eV (59%). A second check judged r²SCAN+rVV10's mean errors by pass marks that we fixed beforehand. Its measurements are mostly of small molecules, and its desorptions mostly of weakly bound ones, near 200 K. The 55 free-energy barriers to desorption from metals were 22% off, mostly too high, which passes, but is no better than guessing one value for all (rev-vdW-DF2 was 30% off, mostly too low, and misses). Without Au and Ag r²SCAN+rVV10's error is 32%, which would miss. The 31 on bare oxides and graphite were 18% off, which passes (rev-vdW-DF2 was 29% off, and misses). The 20 prefactors of desorption were 1.5 decades off, mostly too high, which only just passes, but is no better than guessing one value for all. The 16 free-energy barriers to a first reaction on metals were 26% off, mostly too low, which misses (rev-vdW-DF2 was 26% off, mostly too low, and misses). The 14 free-energy barriers to a layer's decomposition on metals were 51% off, mostly too high, which misses, and is no better than guessing one value for all (rev-vdW-DF2 was 50% off, and misses). The worst was four times too high, in a perfect layer that left its fragments no free site, and 3 more layers gave no value. The 10 chances that a precursor reacts at a collision were 4.2 decades off, too high in 8, which misses, and is no better than guessing one value for all (rev-vdW-DF2 was 4.0 decades off, too high in 8, and misses). About half of those references are our estimates from the dose that saturates a face, whereas the calculation is for its best site. The 12 chances that H₂ or CH₄ reacts at a collision with a metal were 1.6 decades off, too high in 12, which passes (rev-vdW-DF2 was 1.0 decades off, too high in 10, and passes). The 43 full layers' densities were 27% off, which misses. On metals the outcome was right for 42 of 43 molecules that react on heating, and 18 of 27 that leave whole, which misses. Another 5 of its slowest cases hadn't ended. No rate was checked for a precursor of Mo, Ru or Hf, on a native oxide, or for any precursor on a layer.", "In r²SCAN+rVV10, 39 bound states moved by 0.02 eV on average (1% of the binding), and by 0.2 eV at most. The tops of 34 fastest reactions moved by 0.11 eV (11% of the barrier): four were lower by 0.1 to 0.5 eV, and three were higher, the worst by 0.8 and 1.2 eV. Once a slower reaction's top fell by 0.5 eV, which made it the fastest. Both searches share their potentials and their rules for sites, so they can miss the same path.", "Outside the rates, energies are electronic ones, extrapolated to no smearing, with no zero-point, thermal or entropy terms and no spin–orbit coupling. They hold for this slab and coverage, and the slab's size wasn't varied for this case.", "The face is one ideal slab, without steps, defects or impurities other than any that its description names, and it carries one such molecule in each cell.", "These are calculated steps on ideal slabs, and no forecast of whether or where a film grows, even where the methods agree. A rule that we built on such steps called 22 of 50 published cases of selective deposition rightly (44%), where always saying “no selectivity” gets 25."], "binding": {"value": {"quantity": "adsorption energy, which is negative where it binds. With its sign turned it's the barrier to desorption, if none lies in the way of adsorption", "eV": {"r²SCAN+rVV10": -3.35, "optB88-vdW": -2.62, "rev-vdW-DF2": -2.9, "RPBE": -0.71}, "agreement": "The slab's 3 methods with dispersion agree on the sign, and span 0.73 eV, or 22% of r²SCAN+rVV10's value. RPBE, without dispersion, has the same sign as r²SCAN+rVV10."}, "relaxed_poses_above_the_lowest_in_r²SCAN+rVV10_eV": "0.00, 0.00, 0.19, 0.19, 0.22, 0.61. These are the relaxations' own energies, before any search for a lower magnetic state.", "held_by": "5 bonds between its C and the face's Ru and 1 bond between its N and the face's Ru", "shortest_distances_Å": {"its C to the face's Ru": 2.09, "its N to the face's Ru": 2.22}, "its_most_stretched_bond": "C–C, by 5%", "states": {"the surface alone": {"bonded_neighbours_Å": {"Ru58": "9 Ru at 2.57 to 2.70", "Ru59": "9 Ru at 2.57 to 2.70"}, "bader_charges_e": {"Ru58": -0.06, "Ru59": -0.06}, "work_function_eV": 5.15, "d_band_centres_from_the_fermi_level_eV": {"Ru58": -1.65, "Ru59": -1.65}, "dipole_e_Å": 0.02}, "the free molecule": {"bonded_neighbours_Å": {"C67": "H75 1.08, C68 1.39, C66 1.40", "C69": "F70 1.35, C71 1.38, C68 1.38", "F70": "C69 1.35"}, "bader_charges_e": {"C67": -0.01, "C69": 0.51, "F70": -0.69}, "homo_lumo_gap_eV": {"r²SCAN+rVV10": 3.95}}, "the bound molecule": {"bonded_neighbours_Å": {"Ru58": "C69 2.09, C71 2.47, C68 2.49, 9 Ru at 2.63 to 2.77", "Ru59": "C67 2.15, 9 Ru at 2.57 to 2.77", "C67": "H75 1.09, C66 1.43, C68 1.45, Ru59 2.15", "C69": "F70 1.37, C71 1.43, C68 1.44, Ru58 2.09", "F70": "C69 1.37"}, "bader_charges_e": {"Ru58": 0.1, "Ru59": 0.1, "C67": -0.1, "C69": 0.46, "F70": -0.68, "sum over the atoms from the gas": -0.41}, "work_function_eV": 3.8, "dipole_e_Å": 0.76}}, "vibrations": {"method": "r²SCAN+rVV10, harmonic, with imaginary wavenumbers written as negative", "moving_atoms": "C6H6FN", "zero_point_energy_less_the_reactants_eV": -0.05, "wavenumbers_per_cm": [3553, 3453, 3127, 3127, 3065, 3057, 1617, 1454, 1446, 1403, 1376, 1324, 1240, 1202, 1116, 1102, 1089, 1002, 964, 865, 841, 829, 775, 737, 723, 696, 642, 592, 568, 541, 487, 430, 416, 415, 336, 280, 260, 245, 197, 107, 90, 54]}, "positions_Å": "Ru54 2.66 3.09 12.31; Ru55 1.32 5.47 12.34; Ru58 5.43 3.09 12.39; Ru59 4.05 5.49 12.31; N65 1.65 5.27 14.53; C66 2.88 4.57 14.44; C67 4.10 5.32 14.45; C68 5.35 4.59 14.37; C69 5.36 3.15 14.47; F70 6.39 2.57 15.16; C71 4.12 2.43 14.38; C72 2.85 3.13 14.45; H73 0.89 4.73 14.94; H74 1.72 6.19 14.95; H75 4.10 6.31 14.89; H76 6.26 5.10 14.70; H77 4.14 1.39 14.71; H78 2.00 2.63 14.89"}, "reactions": [{"sort": "scission of one of its C–H bonds", "equation": "FC₆H₄NH₂ → C₆H₅FN* + H*, by C–H scission", "reacting_bonds": {"where_the_path's_search_began": "at a C bonded to two C and one H, over one Ru atom", "bonds_to_break": ["C68–H76"], "pairs_that_the_search_drew_together": ["H76–Ru55", "C68–Ru55"]}, "outcome": "One saddle was found on the path.", "values": [{"quantity": "barrier, from the bound molecule to the highest saddle", "eV": {"r²SCAN+rVV10": 0.91, "optB88-vdW": 0.94, "rev-vdW-DF2": 0.88, "RPBE": 0.92}, "agreement": "The slab's 3 methods with dispersion span 0.06 eV, or 7% of r²SCAN+rVV10's value."}, {"quantity": "energy of the highest saddle, from the reactants apart", "eV": {"r²SCAN+rVV10": -2.44, "optB88-vdW": -1.68, "rev-vdW-DF2": -2.02, "RPBE": 0.2}, "agreement": "The slab's 3 methods with dispersion agree on the sign, and span 0.76 eV, or 31% of r²SCAN+rVV10's value. RPBE, without dispersion, has the opposite sign to r²SCAN+rVV10."}, {"quantity": "reaction energy with all the products on the surface, from the reactants apart", "eV": {"r²SCAN+rVV10": -3.09, "optB88-vdW": -2.28, "rev-vdW-DF2": -2.61, "RPBE": -0.38}, "agreement": "The slab's 3 methods with dispersion agree on the sign, and span 0.81 eV, or 26% of r²SCAN+rVV10's value. RPBE, without dispersion, has the same sign as r²SCAN+rVV10."}], "states": [{"state": "the path's start", "is": "a minimum", "energy_eV": -3.34, "lengths_Å": {"C68–H76": 1.09, "H76–Ru55": 2.48, "C68–Ru55": 2.67}, "bonded_neighbours_Å": {"Ru55": "9 Ru at 2.55 to 2.73", "C68": "H76 1.09, C69 1.43, C67 1.45, Ru59 2.48", "H76": "C68 1.09"}, "bader_charges_e": {"Ru55": -0.02, "C68": -0.12, "H76": 0.07, "sum over the atoms from the gas": -0.41}, "work_function_eV": 3.79, "dipole_e_Å": 0.76, "other_bonds_since_the_reactants": "Ru53–N65, Ru54–C67, Ru58–C72, Ru59–C68, Ru59–C69 and Ru59–C71 formed"}, {"state": "the saddle", "is": "a saddle", "energy_eV": -2.44, "lengths_Å": {"C68–H76": 1.66, "H76–Ru55": 1.67, "C68–Ru55": 2.07}, "imaginary_wavenumber_per_cm": 936, "bonded_neighbours_Å": {"Ru55": "H76 1.67, C68 2.07, 9 Ru at 2.68 to 2.76", "C68": "C69 1.45, C67 1.48, Ru55 2.07, Ru59 2.34, Ru54 2.40", "H76": "Ru55 1.67"}, "bader_charges_e": {"Ru55": 0.09, "C68": -0.21, "H76": -0.04, "sum over the atoms from the gas": -0.6}, "work_function_eV": 3.85, "dipole_e_Å": 0.72, "other_bonds_since_the_reactants": "Ru53–N65, Ru54–C66, Ru54–C67, Ru54–C68, Ru58–C72, Ru59–C68, Ru59–C69 and Ru59–C71 formed"}, {"state": "the path's end", "is": "a minimum", "energy_eV": -3.09, "lengths_Å": {"C68–H76": 3.03, "H76–Ru55": 1.82, "C68–Ru55": 2.08}, "bonded_neighbours_Å": {"Ru55": "H76 1.82, C68 2.08, 9 Ru at 2.69 to 2.75", "C68": "C69 1.45, C67 1.47, Ru55 2.08, Ru59 2.36, Ru54 2.39", "H76": "Ru55 1.82, Ru56 1.91, Ru51 1.92"}, "bader_charges_e": {"Ru55": 0.21, "C68": -0.25, "H76": -0.27, "sum over the atoms from the gas": -0.89}, "work_function_eV": 3.96, "dipole_e_Å": 0.67, "other_bonds_since_the_reactants": "Ru51–H76, Ru53–N65, Ru54–C67, Ru54–C68, Ru56–H76, Ru58–C72, Ru59–C68, Ru59–C69 and 1 more formed"}], "vibrations_at_its_top": {"method": "r²SCAN+rVV10, harmonic, with imaginary wavenumbers written as negative", "moving_atoms": "C6H6FNRu", "zero_point_energy_less_the_reactants_eV": -0.22, "wavenumbers_per_cm": [3552, 3452, 3129, 3119, 3114, 1799, 1615, 1444, 1418, 1379, 1315, 1283, 1182, 1164, 1099, 1067, 1020, 954, 872, 837, 798, 732, 706, 692, 652, 598, 574, 561, 515, 458, 427, 410, 394, 313, 303, 272, 261, 211, 194, 162, 142, 122, 100, 95, -937]}, "positions_Å": {"the saddle": "Ru53 4.04 0.76 12.36; Ru54 2.65 3.10 12.26; Ru55 1.31 5.45 12.51; Ru58 5.40 3.13 12.33; Ru59 4.08 5.49 12.39; N65 3.93 1.26 14.55; C66 3.85 2.67 14.44; C67 2.57 3.30 14.35; C68 2.55 4.74 14.00; C69 3.70 5.53 14.42; F70 3.51 6.73 15.04; C71 4.96 4.88 14.50; C72 5.07 3.43 14.48; H73 4.76 0.92 15.03; H74 3.09 0.83 14.93; H75 1.69 2.83 14.78; H76 1.09 5.49 14.16; H77 5.81 5.45 14.89; H78 5.94 2.98 14.95", "the path's end": "Ru51 -1.37 5.43 12.32; Ru53 4.05 0.75 12.35; Ru54 2.66 3.09 12.25; Ru55 1.36 5.43 12.48; Ru56 0.02 7.79 12.33; Ru58 5.41 3.12 12.32; Ru59 4.07 5.48 12.37; N65 3.97 1.23 14.55; C66 3.90 2.64 14.45; C67 2.61 3.28 14.35; C68 2.57 4.71 14.02; C69 3.73 5.48 14.42; F70 3.56 6.70 15.01; C71 5.00 4.85 14.50; C72 5.11 3.40 14.48; H73 4.80 0.88 15.01; H74 3.13 0.80 14.94; H75 1.73 2.78 14.76; H76 0.00 6.22 13.41; H77 5.85 5.42 14.88; H78 5.99 2.95 14.93"}}, {"sort": "scission of its N–H bond", "equation": "FC₆H₄NH₂ → C₆H₅FN* + H*, by N–H scission", "reacting_bonds": {"where_the_path's_search_began": "over one Ru atom", "bonds_to_break": ["N65–H73"], "pairs_that_the_search_drew_together": ["H73–Ru55", "N65–Ru55"]}, "outcome": "One saddle was found on the path. The product has a lower form, which a learned potential found and DFT relaxed, and the way to it wasn't calculated. The reaction energy is that form's.", "values": [{"quantity": "barrier, from the bound molecule to the highest saddle", "eV": {"r²SCAN+rVV10": 1.0, "optB88-vdW": 1.0, "rev-vdW-DF2": 0.96, "RPBE": 0.95}, "agreement": "The slab's 3 methods with dispersion span 0.04 eV, or 4% of r²SCAN+rVV10's value."}, {"quantity": "energy of the highest saddle, from the reactants apart", "eV": {"r²SCAN+rVV10": -2.35, "optB88-vdW": -1.62, "rev-vdW-DF2": -1.93, "RPBE": 0.24}, "agreement": "The slab's 3 methods with dispersion agree on the sign, and span 0.73 eV, or 31% of r²SCAN+rVV10's value. RPBE, without dispersion, has the opposite sign to r²SCAN+rVV10."}, {"quantity": "reaction energy with all the products on the surface, from the reactants apart", "eV": {"r²SCAN+rVV10": -3.34, "optB88-vdW": -2.55, "rev-vdW-DF2": -2.83, "RPBE": -0.65}, "agreement": "The slab's 3 methods with dispersion agree on the sign, and span 0.79 eV, or 24% of r²SCAN+rVV10's value. RPBE, without dispersion, has the same sign as r²SCAN+rVV10."}], "states": [{"state": "the saddle", "is": "a saddle", "energy_eV": -2.35, "lengths_Å": {"N65–H73": 1.45, "H73–Ru55": 1.85, "N65–Ru55": 2.24}, "imaginary_wavenumber_per_cm": 1331, "bonded_neighbours_Å": {"Ru55": "H73 1.85, N65 2.24, 9 Ru at 2.58 to 2.74", "N65": "H74 1.02, C66 1.37, Ru55 2.24", "H73": "Ru55 1.85"}, "bader_charges_e": {"Ru55": 0.11, "N65": -1.11, "H73": 0.1, "sum over the atoms from the gas": -0.61}, "work_function_eV": 4.35, "dipole_e_Å": 0.45, "other_bonds_since_the_reactants": "Ru54–C71, Ru54–C72, Ru58–C69, Ru59–C67 and Ru59–C68 formed"}, {"state": "the settled product", "bonded_neighbours_Å": {"Ru55": "N65 2.12, 9 Ru at 2.59 to 2.75", "N65": "H74 1.02, C66 1.36, Ru55 2.12", "H73": "Ru62 1.89, Ru50 1.89, Ru61 1.90"}, "bader_charges_e": {"Ru55": 0.19, "N65": -1.1, "H73": -0.29}, "work_function_eV": 4.43, "dipole_e_Å": 0.4}]}], "rates": {"about": "Rates are by transition-state theory, from each named method's energies on r²SCAN+rVV10's structures, with a value for each temperature. The spread is the range of the methods' logarithms. rev-vdW-DF2 and optB88-vdW are close kin, so their agreement shows little. Gases are ideal, with their translation, rigid rotation, symmetry number and spin. Calculated vibrations are r²SCAN+rVV10's harmonic ones, of the whole molecule and of the surface's light atoms that it engages. A small imaginary one counts as real, and any under 50 cm⁻¹ is raised to that. Estimated vibrations come from a rule of ours, which turns a gas's rigid motions into soft vibrations and is fitted to calculated ones, so their prefactors are only typical ones. On 919 calculated states, most of them outside that fit, it misses the free energy's thermal part by 12% on average (about 13-fold in a rate at 280 °C), and by far more with bulky ligands, so it's shifted to match a like calculated state where there is one. Every site is taken to cover 0.2 nm², to match the calculated one, to ignore its neighbours and to trap each molecule that strikes it while it's empty. Desorption follows from that by detailed balance. “At once” marks a constant over kT/h, about 10¹³ s⁻¹, where this theory fails and no spread is given. A reaction's rate is how fast an unreacted site is converted for good, if that were its only reaction. A product can fall back until its by-product leaves, or until a further step uses it up, which is assumed to take a second. Only the time that a site spends unreacted is counted, so a rate can exceed that step's. An H atom that splits off an arriving molecule on a metal is assumed not to return. The rate includes the wait for a molecule, so it can't exceed the collisions, and methods that all reach that limit may still differ on the barrier. Tunnelling, other conformers and a weakly bound molecule's free gliding are left out, so the spread isn't the whole error. These are single steps on an ideal face, and not rates of growth.", "celsius": [150, 250, 350, 450], "gas_pressure_Pa": 10, "log10_collisions_with_a_site_per_second": [4.4, 4.3, 4.3, 4.3], "the_whole_molecule": {"vibrations": "calculated", "entropy_of_adsorption_J_per_mol_K_at_250_C_and_1_bar": -209, "desorption": {"log10_prefactor_per_second_at_250_C": 19.1, "arrhenius_activation_energy_eV_at_250_C": {"r²SCAN+rVV10": 3.34, "rev-vdW-DF2": 2.88, "optB88-vdW": 2.61}, "log10_rate_constant_per_second": {"r²SCAN+rVV10": [-20.7, -13.1, -7.9, -4.3], "rev-vdW-DF2": [-15.3, -8.7, -4.3, -1.1], "optB88-vdW": [-12.1, -6.1, -2.1, 0.8], "spread": [8.6, 7.0, 5.8, 5.1]}}, "log10_share_of_sites_taken_if_it_did_not_react": {"r²SCAN+rVV10": [0.0, 0.0, 0.0, 0.0], "rev-vdW-DF2": [0.0, 0.0, 0.0, 0.0], "optB88-vdW": [0.0, 0.0, 0.0, 0.0], "spread": [0.0, 0.0, 0.0, 0.0]}}, "reactions": [{"equation": "FC₆H₄NH₂ → C₆H₅FN* + H*, by C–H scission", "note": "By r²SCAN+rVV10 at 150 °C its H could return within a second, so its rate holds only if that H is carried off.", "vibrations": "calculated", "over_its_transition_state_from_the_bound_molecule": {"log10_prefactor_per_second_at_250_C": 13.2, "arrhenius_activation_energy_eV_at_250_C": {"r²SCAN+rVV10": 0.78, "rev-vdW-DF2": 0.75, "optB88-vdW": 0.81}, "log10_rate_constant_per_second": {"r²SCAN+rVV10": [3.9, 5.7, 6.9, 7.8], "rev-vdW-DF2": [4.3, 6.0, 7.1, 8.0], "optB88-vdW": [3.6, 5.4, 6.7, 7.6], "spread": [0.7, 0.6, 0.4, 0.4]}}, "log10_reverse_rate_constant_per_second": {"r²SCAN+rVV10": [5.8, 7.3, 8.3, 9.0], "rev-vdW-DF2": [6.4, 7.8, 8.7, 9.4], "optB88-vdW": [6.4, 7.8, 8.7, 9.4], "spread": [0.6, 0.5, 0.4, 0.4]}, "log10_chance_that_a_colliding_molecule_reacts_before_it_leaves": {"r²SCAN+rVV10": [0.0, 0.0, 0.0, 0.0], "rev-vdW-DF2": [0.0, 0.0, 0.0, 0.0], "optB88-vdW": [0.0, 0.0, 0.0, 0.0], "spread": [0.0, 0.0, 0.0, 0.0]}, "log10_rate_per_site_per_second_if_it_were_the_only_reaction": {"r²SCAN+rVV10": [3.8, 4.3, 4.3, 4.3], "rev-vdW-DF2": [4.0, 4.3, 4.3, 4.3], "optB88-vdW": [3.5, 4.3, 4.3, 4.3], "spread": [0.5, 0.0, 0.0, 0.0]}}, {"equation": "FC₆H₄NH₂ → C₆H₅FN* + H*, by N–H scission", "note": "By r²SCAN+rVV10 at 150 °C its H could return within a second, so its rate holds only if that H is carried off.", "vibrations": "calculated and estimated", "over_its_transition_state_from_the_bound_molecule": {"log10_prefactor_per_second_at_250_C": 13.3, "log10_rate_constant_per_second": {"r²SCAN+rVV10": [3.6, 5.5, 6.7, 7.7], "rev-vdW-DF2": [4.1, 5.8, 7.0, 7.9], "optB88-vdW": [3.6, 5.5, 6.7, 7.6], "spread": [0.5, 0.3, 0.3, 0.3]}}, "log10_rate_per_site_per_second_if_it_were_the_only_reaction": {"r²SCAN+rVV10": [3.6, 4.3, 4.3, 4.3], "rev-vdW-DF2": [3.9, 4.3, 4.3, 4.3], "optB88-vdW": [3.5, 4.3, 4.3, 4.3], "spread": [0.4, 0.0, 0.0, 0.0]}}]}, "run_times": ["placing of the adsorbate's starts, by geometry alone: 3 s on 4 vCPUs (AMD EPYC).", "relaxations with a learned potential, and not DFT, 2 runs (78 atoms): 4 to 29 s each on one shared H100.", "anneals by molecular dynamics, and relaxations with a learned potential, and not DFT, 3 runs (78 atoms): 52 to 73 s each on one shared H100.", "search for poses with the learned potential PET-MAD-S 1.6.0 and D3 (78 atoms): 865 s on 16 vCPUs (AMD EPYC).", "r²SCAN+rVV10 relaxation, with the learned potential PET-MAD choosing the steps, 9 runs (64 to 78 atoms): 79 to 751 s each on 16 vCPUs (AMD EPYC, Intel Xeon).", "r²SCAN+rVV10 single point, with a search for lower electronic states, 10 runs (64 to 78 atoms): 596 to 2,986 s each on 16 vCPUs (AMD EPYC, Intel Xeon).", "r²SCAN+rVV10 relaxation of a molecule in the DFT code, with the learned potential PET-MAD choosing the steps (14 atoms): 34 s on 8 vCPUs (AMD EPYC).", "r²SCAN+rVV10 single point of a molecule in the DFT code, with a search for lower electronic states (14 atoms): 46 s on 8 vCPUs (AMD EPYC).", "search for the step's paths with the learned potential PET-MAD and D3(BJ), 2 runs (78 atoms): 799 to 1,417 s each on 16 vCPUs (AMD EPYC, Intel Xeon).", "r²SCAN+rVV10 search for saddles and their ends in the DFT code, with the learned potential PET-MAD choosing the steps, 2 runs (78 atoms): 1,761 to 2,514 s each on 32 vCPUs (AMD EPYC, Intel Xeon).", "rev-vdW-DF2 single point of a molecule in the DFT code, with a search for lower electronic states (14 atoms): 40 s on 8 vCPUs (Intel Xeon).", "optB88-vdW single point of a molecule in the DFT code, with a search for lower electronic states (14 atoms): 45 s on 8 vCPUs (Intel Xeon).", "RPBE single point of a molecule in the DFT code, with a search for lower electronic states (14 atoms): 59 s on 8 vCPUs (Intel Xeon).", "rev-vdW-DF2 single point, with a search for lower electronic states, 2 runs (64 to 78 atoms): 308 to 627 s each on 16 vCPUs (AMD EPYC, Intel Xeon).", "optB88-vdW single point, with a search for lower electronic states, 2 runs (64 to 78 atoms): 315 to 318 s each on 16 vCPUs (AMD EPYC).", "RPBE single point, with a search for lower electronic states, 2 runs (64 to 78 atoms): 233 to 297 s each on 16 vCPUs (AMD EPYC).", "rev-vdW-DF2 single points on 3 structures in the DFT code, with a search for lower electronic states, 2 runs (78 atoms): 1,164 to 3,972 s each on 16 vCPUs (AMD EPYC, Intel Xeon).", "optB88-vdW single points on 3 structures in the DFT code, with a search for lower electronic states, 2 runs (78 atoms): 1,568 to 2,053 s each on 16 vCPUs (Intel Xeon).", "RPBE single points on 3 structures in the DFT code, with a search for lower electronic states, 2 runs (78 atoms): 1,808 to 3,182 s each on 16 vCPUs (Intel Xeon).", "r²SCAN+rVV10 force constants by finite differences in the DFT code, 6 runs (64 to 78 atoms): 238 to 10,077 s each on 16 vCPUs (AMD EPYC, Intel Xeon).", "r²SCAN+rVV10 force constants by finite differences in the DFT code (14 atoms): 1,684 s on 8 vCPUs (Intel Xeon)."]}